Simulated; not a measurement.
{"formula": "ScAl2F9", "space_group": "P-3m1", "property": "lattice thermal conductivity", "of": {"temperature_K": 300}, "method": {"name": "harmonic phonons by finite displacements in r²SCAN", "program": "Our DFT code for the forces and phonopy 4.13 for the interpolation, with our own scripts for the force constants and sums", "known_error": "In our tests of r²SCAN, 11 of 136 crystals with a measured structure had an imaginary mode, and in 7 crystals whose lowest mode was at 20i to 73i cm⁻¹, VASP's lay within 9 cm⁻¹ of it."}, "notes": ["The remaining notes are on the crystal's structure and ground state.", "The gap of a halide in r²SCAN is typically 25 to 35% too narrow, by our tests."], "caution": "Some of these results are doubtful; see the notes after them.", "structure": {"cell": {"a": 5.269, "c": 6.531}, "sites": [["Sc", "1a", 0, 0, 0], ["Al", "2d", "1/3", "2/3", 0.3471], ["F", "3f", 0.5, 0, 0.5], ["F", "6i", 0.1749, 0.8251, 0.1843]], "relaxed_in": "r²SCAN", "starting_structure": "a calculated one, made by putting other elements into a structure from the Materials Project or the Crystallography Open Database and relaxing it with the learned potential PET-OMat"}, "values": {"conductivity_W_per_m_K": null}, "ground_state": {"method": "r²SCAN", "program": "our DFT code", "energy_above_hull_meV_per_atom": 15, "magnetic_order": "none"}, "notes_on_the_results": {"notes": ["No conductivity was calculated, since the Boltzmann equation needs every phonon to be real.", "There are imaginary modes at 2 of the 4 wavevectors that were calculated. The lowest calculated mode is 49i cm⁻¹ at A. It has 100% of its kinetic energy on F, and moves the atoms mostly perpendicular to c. F moves furthest. So the crystal would distort at 0 K, unless zero-point motion prevents it. Heat can make such a structure stable, which harmonic phonons can't show."]}, "run_times": {"this_property": ["Our DFT code, r²SCAN single point, 41 runs: from 8 s (12 atoms, 72 k-points) to 28 s (24 atoms, 36 k-points) on 4 vCPUs (AMD EPYC), summing to 14 min.", "Our DFT code, r²SCAN DFPT permittivity and Born charges with their ground state (12 atoms, 72 k-points, further k-points of its own for the field's response): 8 s on 16 vCPUs (AMD EPYC).", "phonopy, phonon spectrum and thermal properties from given force constants (12 atoms): 3 s on 4 vCPUs (AMD EPYC).", "phonopy, phonon density of states from given force constants (12 atoms): 2 s on 4 vCPUs (AMD EPYC).", "Together these used 59 vCPU-minutes."]}}